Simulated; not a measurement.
{"formula": "HfSeS", "space_group": "P2_1/m", "property": "spin–orbit splittings at the band edges", "method": {"name": "r²SCAN with spin–orbit coupling", "program": "dft", "known_error": "In our tests on 11 semiconductors with no atom heavier than tellurium, r²SCAN's split-off energies were typically 5% under the measured ones (in Carrier and Wei, arXiv:cond-mat/0403409), while its gaps are usually too narrow, and its spin splittings have had only one test against measurement (Sakano et al., arXiv:1205.3005)."}, "notes": ["The bands, and so the gap, were made self-consistent with spin–orbit coupling, with no atom moved.", "The crystal has an inversion, which with time reversal keeps every level twofold, so no band's spins are split.", "Coordinates of k are in the reciprocal axes of the conventional cell.", "The remaining notes are on the crystal's structure and ground state.", "With spin–orbit coupling a gap in r²SCAN+rVV10 is usually too narrow, so it needn't be nearer the real one than the gap without."], "caution": "The crystal's structure or ground state is in some doubt; see the notes after the results.", "values": {"r²SCAN_gap_without_the_coupling_eV": 1.03, "r²SCAN_gap_with_the_coupling_eV": 0.92, "valence_top_at": "Γ", "conduction_bottom_at": "near k = (0.5, 0.47, −0.5)", "valence_split_off_energy_eV": 0.38, "valence_spin_splitting_meV": 0, "valence_spin_splitting_coefficient_α_eV_Å": 0, "conduction_spin_splitting_meV": 0, "conduction_spin_splitting_coefficient_α_eV_Å": 0}, "structure": {"cell": {"a": 6.388, "b": 3.691, "c": 6.099, "beta": 90.73}, "sites": [["Hf", "2e", 0.2452, 0.25, 0.0035], ["Se", "2e", 0.5867, 0.25, 0.2583], ["S", "2e", 0.9137, 0.25, 0.7671]], "relaxed_in": "r²SCAN+rVV10", "starting_structure": "a calculated one from the Alexandria database"}, "ground_state": {"method": "r²SCAN+rVV10", "program": "dft", "energy_above_hull_meV_per_atom": 2, "magnetic_order": "none"}, "notes_on_the_results": {"notes": ["Without the coupling, the valence edge at Γ has three levels within 136 meV. With it, the second pair of levels there lies 84 meV lower than the first, and the third 439 meV lower. That fits one threefold level which the crystal field has split, with a split-off energy of 383 meV, though the levels' orbitals weren't examined.", "Without the coupling, the conduction edge isn't a threefold level that lies clear of the other bands, so it gets no split-off energy.", "The remaining notes are on the crystal's structure and ground state.", "At its size, the gap in r²SCAN+rVV10 is typically 20 to 40% too narrow, by our tests, and can be under half the real one."]}, "run_times": {"this_property": ["r²SCAN single point, 2 runs (6 atoms): 7 s (60 k-points) and 12 s (240 k-points) on 4 vCPUs (AMD EPYC).", "r²SCAN single point with band energies, 3 runs (6 atoms, 60 k-points): from 8 s (bands at 34 k-points) to 11 s (bands at 153 k-points) on 4 vCPUs (AMD EPYC), summing to 27 s.", "r²SCAN+SOC single point with band energies (6 atoms, 60 k-points, with a search for the band edges over many further k-points): 9 s on 16 vCPUs (AMD EPYC).", "Together these used 5.5 vCPU-minutes."]}}